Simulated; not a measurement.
{"formula": "Sr2BiIrO6", "space_group": "P2_1/c", "property": "surface energy and work function", "of": {"face": "(0 0 1)", "terminations": ["O, with 2 Sr at 0.20 Å beneath it as cut", "2 O, with BiIr at 0.41 Å beneath it as cut"]}, "method": {"name": "r²SCAN on a slab", "program": "dft", "known_error": "In our r²SCAN tests on four faces of Fe and Ni, work functions were 0.25 to 1.0 eV too low, and Fe's mean surface energy matched measurement; other magnets' are untested."}, "notes": ["The slab was started in the crystal's magnetic order, and no other was tried at the face.", "The surface stress is rough: in our test on one face of a metal, it went from 0.8 to 1.9 N/m with the mesh and the thickness.", "The moments are sizes, for each element's outermost atoms, however deep those lie. Each is within a sphere whose radius is about 0.4 of its atom's shortest bond, so a change in that bond at the face changes the value by that alone.", "The cut breaks 17.2 Sr–O (2.51 to 2.95 Å), 2.9 Bi–O (2.32 Å) and 2.9 Ir–O (1.95 Å) bonds per nm², for the two new faces together.", "The slab's two sides differ, so its energy and stress are their means, and any pair of numbers is in the order of the terminations.", "The slab is bare and stoichiometric. A learned potential (PET-OMat) chose its cut and starting positions, from which r²SCAN relaxed it, with its middle held. A reconstruction may have been missed, and no other thickness was tried.", "The values leave out spin–orbit coupling.", "The remaining notes are on the crystal's structure and ground state.", "Without a U, r²SCAN can turn an insulating oxide or halide with moments into a metal.", "The magnetic orders were compared without spin–orbit coupling, which is strong on Ir, and can change which is lowest.", "r²SCAN can give a metal moments that are too large, or that the real one lacks, and can choose the wrong order."], "values": {"mean_surface_energy_J_per_m2": 0.94, "work_function_eV": [2.46, 4.63], "mean_tensile_surface_stress_averaged_over_directions_N_per_m": 0.4, "outer_atoms_move_out_from_slab_middle_A": [{"O": -0.04}, {"O": {"least": -0.31, "greatest": -0.19}}], "moment_within_spheres_of_topmost_atoms_μB": [{"Ir": 0.8}, {"Ir": 0.7}], "their_moment_within_spheres_in_the_crystal_μB": [{"Ir": 0.79}, {"Ir": 0.79}]}, "structure": {"cell": {"a": 5.813, "b": 5.984, "c": 10.007, "beta": 124.82}, "sites": [["Sr", "4e", 0.2664, 0.049, 0.7507], ["Bi", "2a", 0, 0, 0], ["Ir", "2d", 0.5, 0, 0.5], ["O", "4e", 0.1802, 0.0317, 0.2744], ["O", "4e", 0.2718, 0.6913, 0.0459], ["O", "4e", 0.3683, 0.2262, 0.0547]], "relaxed_in": "r²SCAN", "starting_structure": "a calculated one from the Alexandria database", "slab": {"atoms": 40, "thickness_A": 16.4, "surface_cell": {"a": 5.81, "b": 5.98, "gamma": 90.0}}}, "ground_state": {"method": "r²SCAN", "program": "dft", "energy_above_hull_meV_per_atom": 42, "magnetic_order": "antiferromagnetic"}, "run_times": {"this_property": ["The learned potential PET-OMat, first guess at the structure, which DFT may not use (20 atoms): 8 s on 4 vCPUs (Intel Xeon).", "The learned potential PET-OMat, screening and relaxations of candidate slabs, 4 runs (at most 96 atoms): from 93 s (1 face) to 5.5 min (14 faces) on 16 vCPUs, summing to 10 min.", "r²SCAN relaxation in a fixed cell, 4 runs (spin-polarised, cell with vacuum): from 8.1 min (80 atoms, 20 k-points, 8 steps) to 13 min (80 atoms, 20 k-points, 6 steps) on 16 vCPUs (Intel Xeon), summing to 39 min.", "r²SCAN single point, 7 runs (spin-polarised): from 3.5 min (20 atoms, 805 k-points) to 12 min (40 atoms, 100 k-points, cell with vacuum) on 16 vCPUs (Intel Xeon), summing to 50 min.", "r²SCAN single point with band energies, 2 runs (spin-polarised, cell with vacuum): 7.3 min (80 atoms, 35 k-points, bands at 17 k-points) and 7.7 min (40 atoms, 70 k-points, bands at 29 k-points) on 16 vCPUs (Intel Xeon).", "Together these used 31 vCPU-hours.", "These runs were for 4 cuts of its faces together."]}}